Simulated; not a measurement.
{"series": "Responses to fields and strains: Hf0.5Zr0.5O2 with n La on cation sites, n Ga on cation sites and n anion vacancies, in a cell of 32 formula units, stress-free", "what_changes": "the number n", "about": "These values are gathered from the members' own records, and the series may have further members that aren't given here. A pair of members is compared in the methods that have both. The methods disagree on it if two put it in opposite orders, each by more than any stated margin, and it's otherwise too close to tell if one is within that margin. Signs are counted likewise. A percentage is null where the mean size is within the margin. Agreement between methods doesn't show that they're right.", "quantities": [{"quantity": "the polar phase's mean static permittivity", "methods_and_checks": ["DFT, for one domain at 0 K, from structures that the learned potential PET-MAD proposed. Each functional has its own relaxations. Against measurements, the static permittivity of stress-free cells in r²SCAN+rVV10 had errors of −31 to +145% (8 values) in HfO2 and its alloys and −11 to +27% (6 values) in ZrO2 and its alloys."], "members": [{"member": "n = 0 (Hf16Zr16O64)", "r²SCAN+rVV10": 22.9, "r²SCAN": 23.6, "PBEsol": 24.2, "LDA": 22.7, "HSE06": 22.7}, {"member": "n = 1 (Hf15Zr15LaGaO63)", "r²SCAN+rVV10": 23.3, "r²SCAN": 24.0, "PBEsol": 24.6, "LDA": 23.2, "HSE06": 23.2}, {"member": "n = 2 (Hf14Zr14La2Ga2O62)", "r²SCAN+rVV10": 23.1, "r²SCAN": 23.9, "PBEsol": 24.4, "LDA": 23.2, "HSE06": 23.1}], "agreement": {"margin": 0.2, "all methods": {"on_each_member's_sign": {"agree": 3, "disagree": 0}, "on_each_pair's_order": {"agree": 1, "disagree": 0, "too_close_to_tell": 2}}, "r²SCAN against r²SCAN+rVV10": {"on_each_member's_sign": {"agree": 3, "disagree": 0}, "on_each_pair's_order": {"agree": 1, "disagree": 0, "too_close_to_tell": 2}, "mean_difference": 0.733, "mean_absolute_difference_as_percent_of_the_mean_size": 3.2, "mean_absolute_difference_in_changes_between_members_as_percent_of_their_mean_size": 25.0}, "PBEsol against r²SCAN+rVV10": {"on_each_member's_sign": {"agree": 3, "disagree": 0}, "on_each_pair's_order": {"agree": 1, "disagree": 0, "too_close_to_tell": 2}, "mean_difference": 1.3, "mean_absolute_difference_as_percent_of_the_mean_size": 5.6, "mean_absolute_difference_in_changes_between_members_as_percent_of_their_mean_size": 0.0}, "LDA against r²SCAN+rVV10": {"on_each_member's_sign": {"agree": 3, "disagree": 0}, "on_each_pair's_order": {"agree": 1, "disagree": 0, "too_close_to_tell": 2}, "mean_difference": -0.0667, "mean_absolute_difference_as_percent_of_the_mean_size": 0.6, "mean_absolute_difference_in_changes_between_members_as_percent_of_their_mean_size": 75.0}, "HSE06 against r²SCAN+rVV10": {"on_each_member's_sign": {"agree": 3, "disagree": 0}, "on_each_pair's_order": {"agree": 1, "disagree": 0, "too_close_to_tell": 2}, "mean_difference": -0.1, "mean_absolute_difference_as_percent_of_the_mean_size": 0.4, "mean_absolute_difference_in_changes_between_members_as_percent_of_their_mean_size": 50.0}}}, {"quantity": "the polar phase's e33, in C/m²", "methods_and_checks": ["DFT, for one domain at 0 K, from structures that the learned potential PET-MAD proposed. Each functional has its own relaxations. Signs are for an axis along the polarisation, as counted from the fluorite structure. This quantity wasn't checked against measurements in HfO2 or ZrO2."], "members": [{"member": "n = 0 (Hf16Zr16O64)", "r²SCAN+rVV10": -1.52, "r²SCAN": -1.37, "PBEsol": -1.44, "LDA": -1.61, "HSE06": -1.35}, {"member": "n = 1 (Hf15Zr15LaGaO63)", "r²SCAN+rVV10": -1.7, "r²SCAN": -1.46, "PBEsol": -1.57, "LDA": -1.87}, {"member": "n = 2 (Hf14Zr14La2Ga2O62)", "r²SCAN": -1.22, "PBEsol": -1.24, "LDA": -1.46, "HSE06": -1.16}]}, {"quantity": "the polar phase's d33 with its plane clamped, in pm/V", "methods_and_checks": ["DFT, for one domain at 0 K, from structures that the learned potential PET-MAD proposed. Each functional has its own relaxations. Signs are for an axis along the polarisation, as counted from the fluorite structure. This quantity wasn't checked against measurements in HfO2 or ZrO2."], "members": [{"member": "n = 0 (Hf16Zr16O64)", "r²SCAN+rVV10": -3.88, "r²SCAN": -3.48, "PBEsol": -3.82, "LDA": -4.16, "HSE06": -3.32}, {"member": "n = 1 (Hf15Zr15LaGaO63)", "r²SCAN+rVV10": -4.87, "r²SCAN": -4.09, "PBEsol": -4.62, "LDA": -5.45, "HSE06": -3.73}, {"member": "n = 2 (Hf14Zr14La2Ga2O62)", "r²SCAN": -3.59, "PBEsol": -3.76, "LDA": -4.26, "HSE06": -3.32}]}, {"quantity": "the tetragonal phase's mean static permittivity", "methods_and_checks": ["DFT, for one domain at 0 K, from structures that the learned potential PET-MAD proposed. Each functional has its own relaxations. Against measurements, the static permittivity of stress-free cells in r²SCAN+rVV10 had errors of −31 to +145% (8 values) in HfO2 and its alloys and −11 to +27% (6 values) in ZrO2 and its alloys."], "members": [{"member": "n = 0 (Hf16Zr16O64)", "r²SCAN+rVV10": 60.2, "r²SCAN": 77.3, "PBEsol": 63.4, "LDA": 46.2, "HSE06": 62.9}, {"member": "n = 1 (Hf15Zr15LaGaO63)", "note": "In r²SCAN, PBEsol and HSE06 the tetragonal cell has distorted with the cell's own period, and only 69 to 76% of the Hf and Zr that could have eight bonds keep them. That can halve its permittivity. In r²SCAN+rVV10 the tetragonal cell would deform if it were wholly free, so its permittivity is only that of a held cell. The other methods weren't tested for that. The tetragonal phase's ions don't respond linearly to fields of ±1 MV/cm in r²SCAN+rVV10, so its linear values may hold only for much smaller ones.", "PBEsol": 47.7, "LDA": 34.9, "HSE06": 41.8}, {"member": "n = 2 (Hf14Zr14La2Ga2O62)", "note": "In every method the tetragonal cell has distorted with the cell's own period, and only 57 to 76% of the Hf and Zr that could have eight bonds keep them. That can halve its permittivity. In r²SCAN+rVV10 the tetragonal cell would deform if it were wholly free, so its permittivity is only that of a held cell. The other methods weren't tested for that.", "PBEsol": 33.4, "LDA": 31.6, "HSE06": 32.1}]}, {"quantity": "the monoclinic phase's mean static permittivity", "methods_and_checks": ["DFT, for one domain at 0 K, from structures that the learned potential PET-MAD proposed. Each functional has its own relaxations. Against measurements, the static permittivity of stress-free cells in r²SCAN+rVV10 had errors of −31 to +145% (8 values) in HfO2 and its alloys and −11 to +27% (6 values) in ZrO2 and its alloys."], "members": [{"member": "n = 0 (Hf16Zr16O64)", "r²SCAN+rVV10": 18.5, "r²SCAN": 18.8, "PBEsol": 19.4, "LDA": 18.5, "HSE06": 18.1}, {"member": "n = 1 (Hf15Zr15LaGaO63)", "r²SCAN+rVV10": 19.1, "r²SCAN": 19.6, "PBEsol": 20.1, "LDA": 19.0, "HSE06": 18.9}, {"member": "n = 2 (Hf14Zr14La2Ga2O62)", "r²SCAN+rVV10": 21.6, "r²SCAN": 21.5, "PBEsol": 21.4, "LDA": 21.2, "HSE06": 19.5}], "agreement": {"margin": 0.2, "all methods": {"on_each_member's_sign": {"agree": 3, "disagree": 0}, "on_each_pair's_order": {"agree": 3, "disagree": 0}}, "r²SCAN against r²SCAN+rVV10": {"on_each_member's_sign": {"agree": 3, "disagree": 0}, "on_each_pair's_order": {"agree": 3, "disagree": 0}, "mean_difference": 0.233, "mean_absolute_difference_as_percent_of_the_mean_size": 1.5, "mean_absolute_difference_in_changes_between_members_as_percent_of_their_mean_size": 19.4}, "PBEsol against r²SCAN+rVV10": {"on_each_member's_sign": {"agree": 3, "disagree": 0}, "on_each_pair's_order": {"agree": 3, "disagree": 0}, "mean_difference": 0.567, "mean_absolute_difference_as_percent_of_the_mean_size": 3.5, "mean_absolute_difference_in_changes_between_members_as_percent_of_their_mean_size": 38.7}, "LDA against r²SCAN+rVV10": {"on_each_member's_sign": {"agree": 3, "disagree": 0}, "on_each_pair's_order": {"agree": 3, "disagree": 0}, "mean_difference": -0.167, "mean_absolute_difference_as_percent_of_the_mean_size": 0.8, "mean_absolute_difference_in_changes_between_members_as_percent_of_their_mean_size": 12.9}, "HSE06 against r²SCAN+rVV10": {"on_each_member's_sign": {"agree": 3, "disagree": 0}, "on_each_pair's_order": {"agree": 3, "disagree": 0}, "mean_difference": -0.9, "mean_absolute_difference_as_percent_of_the_mean_size": 4.6, "mean_absolute_difference_in_changes_between_members_as_percent_of_their_mean_size": 61.3}}}]}